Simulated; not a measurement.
{"formula": "Tl2TbScTe4", "space_group": "P2/m", "property": "relaxed structure and formation energy", "method": {"name": "r²SCAN+rVV10", "program": "our DFT code"}, "notes": ["A learned potential took the relaxation's first steps, and DFT finished it. No distortion of lower symmetry was looked for, except any that an order of spins or orbitals brings, so the crystal may be unstable against one.", "The values with spin–orbit coupling rest on a further run, with no atom moved. All the others leave it out. In our tests on six compounds, our DFT code and VASP differed by 0.01 eV per atom on average in the coupling's effect on the formation energy.", "The hull is built from a list of measured and predicted phases of these elements, in the same method. Most of those were relaxed by a learned potential and then loosely by DFT, which in a few left the potential's cell as it was.", "A label such as Tl1 counts that element's sites, in the structure's order.", "Our list of phases has no other structure of this formula, so none was compared.", "Tb is calculated as trivalent, with its 4f electrons held in the core, so their moment and levels are left out. Its PAW file is pslibrary's, regenerated with an added f projector that was set by agreement with VASP.", "Holding 4f in the core leaves false steps in formation energy from one lanthanide to the next. The energy above the hull mostly cancels these steps. A frozen 4f shell overstates the lanthanides' contraction. In our r²SCAN tests against measured cells, insulators' volumes were typically 2% too large with Pr or Nd and 1 to 2% too small with Dy to Tm, against 0.5% too large with Y, La or Lu.", "Without spin–orbit coupling, a narrow gap in r²SCAN+rVV10 of a compound of Sb, Te, Hg or Tl can be too wide as well as too narrow.", "Its values with spin–orbit coupling are our DFT code's without it, plus the changes that VASP finds in r²SCAN, since our DFT code can't add it with our PAW files that hold 4f electrons in the core."], "caution": "Some of these results are doubtful; see the notes after them.", "structure": {"cell": {"a": 7.495, "b": 4.322, "c": 8.441, "beta": 107.15}, "sites": [["Tl", "1a", 0, 0, 0], ["Tl", "1e", 0.5, 0.5, 0], ["Tb", "1f", 0, 0.5, 0.5], ["Sc", "1g", 0.5, 0, 0.5], ["Te", "2m", 0.2484, 0, 0.7134], ["Te", "2n", 0.2748, 0.5, 0.2925]], "relaxed_in": "r²SCAN+rVV10", "before_relaxation": {"source": "a calculated one from the Alexandria database", "space_group": "P2/m", "cell": {"a": 7.566, "b": 4.367, "c": 8.536, "beta": 107.13}, "sites": [["Tl", "1a", 0, 0, 0], ["Tl", "1e", 0.5, 0.5, 0], ["Tb", "1f", 0, 0.5, 0.5], ["Sc", "1g", 0.5, 0, 0.5], ["Te", "2m", 0.2483, 0, 0.7115], ["Te", "2n", 0.2761, 0.5, 0.2947]]}}, "values": {"formation_energy_eV_per_atom": -1.153, "energy_above_hull_meV_per_atom": 8, "band_gap_eV": 0.32, "gap_is_direct": false, "least_direct_gap_eV": 0.39, "density_g_per_cm3": 7.14, "volume_Å3_per_atom": 32.66, "magnetic_order_without_4f_moments": "none", "formation_energy_with_spin_orbit_eV_per_atom": -1.116, "dimensions_of_bonding": 3, "is_polar": false, "nearest_neighbours_Å": {"Sc–Te": 2.97, "Tb–Te": 3.07, "Tl–Te": 3.37}, "neighbours": {"Tl1": "6 Te (2 at 3.46 and 4 at 3.47 Å) [TlTe₆ octahedron, angles 77 to 103°]", "Tl2": "6 Te (4 at 3.37 and 2 at 3.38 Å) [TlTe₆ octahedron, angles 77 to 103°]", "Tb": "6 Te at 3.07 Å [TbTe₆ octahedron, angles 87 to 93°]", "Sc": "6 Te at 2.97 Å [ScTe₆ octahedron, angles 87 to 93°]", "Te1": "1 Sc at 2.97 Å, 2 Tb at 3.07 Å and 3 Tl (2 at 3.37 and 1 at 3.46 Å)", "Te2": "2 Sc at 2.97 Å, 1 Tb at 3.07 Å and 3 Tl (1 at 3.38 and 2 at 3.47 Å)"}, "lowest_mixture_of_other_formulas": [{"formula": "TlScTe2", "space_group": "R-3m", "share_of_atoms": 0.5, "formation_energy_eV_per_atom": -1.079, "structure_is_from": "the Materials Project"}, {"formula": "TlTbTe2", "space_group": "R-3m", "share_of_atoms": 0.5, "formation_energy_eV_per_atom": -1.243, "structure_is_from": "the Materials Project"}], "energy_above_that_mixture_meV_per_atom": 8}, "notes_on_the_results": {"notes": ["With a gap as narrow as this crystal's, r²SCAN+rVV10 can put the wrong valley lowest, as it does in Ge.", "Through its 6 Te, Tl1 shares edges with 6 Tl, 4 Tb and 2 Sc, and corners with 6 Sc. Through its 6 Te, Tl2 shares edges with 6 Tl, 2 Tb and 4 Sc, and corners with 6 Tb. Through its 6 Te, Tb shares edges with 6 Tl, 2 Tb and 4 Sc, and corners with 6 Tl. Through its 6 Te, Sc shares edges with 6 Tl, 4 Tb and 2 Sc, and corners with 6 Tl.", "The formation energy is relative to hcp Tl, hcp Tb (taken without spin, though weak 5d moments would lower that metal by about 20 meV per atom in r²SCAN with 4f frozen), hcp Sc (ferromagnetic in r²SCAN+rVV10, unlike the real metal; the moments lower that metal by about 40 meV per Sc atom) and trigonal Te.", "No moments survive from a start with parallel spins.", "The band gap is indirect, from the zone-boundary point k = (0, 0, 0.5) to the zone-boundary point k = (0.5, 0.5, 0). The least direct gap lies at the zone-boundary point k = (0, 0, 0.5). The calculation leaves out spin–orbit coupling, which may narrow or close its gap. In our tests on 202 insulators with thallium, it took 0.15 eV off the gap in the median, and up to 1.0. Here k is in the reciprocal axes of the conventional cell.", "In VASP's r²SCAN, the gap with spin–orbit coupling is 0.22 eV, against 0.35 eV without it. Its band edges weren't searched for again with spin–orbit coupling, so its gap with that may be too wide. Its two gaps alone don't show whether spin–orbit coupling has inverted the bands. That doesn't show what the gap in our DFT code's r²SCAN+rVV10 would be with the coupling."], "on_the_method": {"known_error": "On compounds with a large volume per atom in our tests, it missed measured formation enthalpies by 0.06 eV per atom and volumes by 1.7% on average. Its competing phases and elements may have used any of our builds. Put on one zero, their energies agreed within 0.13 meV per atom in nine of ten, but about one magnetic run in fifty ended in another state."}}, "run_times": {"relaxation_and_ground_state": ["The learned potential PET-OMat, first guess at the structure, which DFT may not use (8 atoms): 5 s on 4 vCPUs (AMD EPYC).", "Our DFT code, r²SCAN+rVV10 single point (8 atoms, 36 k-points, spin-polarised): 7 s on 4 vCPUs (AMD EPYC).", "Our DFT code, r²SCAN+rVV10 single point (8 atoms, 192 k-points): 4 s on 16 vCPUs (AMD EPYC).", "Our DFT code, r²SCAN+rVV10 relaxation, 2 runs (8 atoms): 10 s (144 k-points, 3 steps) and 13 s (72 k-points, 6 steps) on 16 vCPUs (Intel Xeon).", "Our DFT code, r²SCAN+rVV10 single point with band energies, 2 runs (8 atoms, 96 k-points): 9 s (bands at 47 k-points) and 21 s (bands at 169 k-points) on 16 vCPUs (Intel Xeon).", "Our DFT code, r²SCAN+rVV10 single point with band energies (8 atoms, 96 k-points, bands at 30 k-points): 14 s on 4 vCPUs (AMD EPYC)."]}}